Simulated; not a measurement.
{"formula": "Mg3Ga7", "space_group": "C2/m", "property": "Bader charges", "method": {"name": "r²SCAN, with Bader's analysis of the density", "program": "our DFT code", "known_error": "In our tests on over 100 crystals, our DFT code's and VASP's mean charges of an element differed by 0.01 e in the median, and by about 0.3 e at most, in perchlorates, where our DFT code's match a calculation with all the electrons."}, "notes": ["Sites are numbered by element in the order of the structure's list, and are given only where an element's atoms differ by 0.05 e or more.", "A Bader charge is not an oxidation state: in a salt it's usually smaller, and in an alloy it also counts how the atoms share the space.", "Our own script averages the atoms' charges, and gives any maximum of the density on a bond between two like atoms of a non-metal or metalloid to those atoms.", "Electrons between the atoms, as in an electride, count as an atom's unless the density has a maximum there."], "values": {"mean_charges_e": {"Mg": 1.56, "Ga": -0.67}, "charges_of_unlike_sites_e": {"Ga1": -0.59, "Ga2": -0.76, "Ga3": -0.72, "Ga4": -0.56}, "mean_basin_volumes_Å3": {"Mg": 6.4, "Ga": 22.9}}, "structure": {"cell": {"a": 15.066, "b": 4.15, "c": 5.847, "beta": 100.43}, "sites": [["Mg", "2a", 0, 0, 0], ["Mg", "4i", 0.1931, 0, 0.6063], ["Ga", "2c", 0, 0, 0.5], ["Ga", "4i", 0.2028, 0, 0.1056], ["Ga", "4i", 0.3966, 0, 0.7037], ["Ga", "4i", 0.4044, 0, 0.2]], "relaxed_in": "r²SCAN", "starting_structure": "a calculated one from the Alexandria database"}, "ground_state": {"method": "r²SCAN", "program": "our DFT code", "energy_above_hull_meV_per_atom": 87, "magnetic_order": "none"}, "run_times": {"this_property": ["Our DFT code, r²SCAN single point with Bader charges (10 atoms, 576 k-points): 17 s on 16 vCPUs (AMD EPYC)."]}}